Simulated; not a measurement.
{"formula": "Li2PaBr6", "space_group": "P-31m", "property": "band gap", "method": {"name": "HSE06, without phonons or spin–orbit coupling", "program": "dft", "known_error": "We have no test on such magnets, and in our tests on four magnetic dioxides of actinides HSE06 missed the measured gap by 0.3 eV on average."}, "notes": ["Spin–orbit coupling, which is left out, splits a partly filled f shell, and may change this gap markedly.", "The remaining notes are on the crystal's structure and ground state.", "Few compounds of Pa have been made, so a missing competing phase is likelier than usual.", "A partly filled 5f shell has several states in r²SCAN, and a calculation can end in one that is up to 0.1 eV per atom above the lowest, with another gap and another ranking of the magnetic orders.", "r²SCAN puts the filled 5f levels of protactinium too high and the empty ones too low, so the real gap may be much wider than r²SCAN's, as it was by 1.5 to 2 eV in our tests of three dioxides.", "r²SCAN+rVV10 can choose the wrong magnetic order, or give one to a crystal that really has none."], "caution": "The crystal's structure or ground state is in some doubt; see the notes after the results.", "structure": {"cell": {"a": 6.869, "c": 6.32}, "sites": [["Li", "2c", "1/3", "2/3", 0], ["Pa", "1a", 0, 0, 0], ["Br", "6k", 0.3397, 0, 0.2463]], "relaxed_in": "r²SCAN+rVV10", "starting_structure": "a guess, made by putting other elements into another crystal's structure, and relaxing or resizing it with learned potentials"}, "values": {"band_gap_eV": 3.33, "gap_type": "direct", "valence_top_at": "M", "conduction_bottom_at": "M", "least_direct_gap_eV": 3.33, "band_gap_with_spin_orbit_eV": null}, "ground_state": {"method": "r²SCAN+rVV10", "program": "dft", "energy_above_hull_meV_per_atom": 0, "band_gap_eV": 1.24, "band_gap_with_spin_orbit_eV": 1.02, "magnetic_order": "ferromagnetic", "kind_of_order_is_decided_in_this_method": false}, "notes_on_the_results": {"notes": ["Both edges belong to the majority spin.", "HSE06 with spin–orbit coupling isn't set up here for magnets. The change that the coupling makes in r²SCAN+rVV10 would leave a gap of 3.10 eV, but what it does to this partly filled shell there needn't hold in HSE06.", "The remaining notes are on the crystal's structure and ground state.", "The ground state's moments on protactinium are the spins alone, without the orbital moments that spin–orbit coupling brings. The real moments on protactinium, and their order, may be quite different, or they may vanish.", "The magnetic order is undecided, since the lowest states are too close to rank with confidence."]}, "run_times": {"this_property": ["HSE06 single point with band energies, 2 runs (9 atoms, 36 k-points, bands at 7 k-points, spin-polarised): 2.3 to 2.7 min each on 16 vCPUs (Intel Xeon).", "PBEsol+U single point, 2 runs (9 atoms, 12 k-points, spin-polarised): 6 to 9 s each on 4 vCPUs (Intel Xeon).", "PBEsol+U search for the lowest filling of the orbitals (9 atoms, 12 k-points, spin-polarised, light settings): 9 s on 4 vCPUs (Intel Xeon).", "Together these used 82 vCPU-minutes."]}}